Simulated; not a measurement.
{"formula": "SbCl3F2", "space_group": "I4", "property": "relaxed structure and formation energy", "method": {"name": "r²SCAN+rVV10", "program": "dft", "known_error": "On crystals of molecules or chains in our tests, it missed measured formation enthalpies by 0.07 eV per atom and volumes by 3% on average; but in 131 F-rich crystals, r²SCAN+rVV10, mostly without a U, made every volume smaller than the measured one, by 6% on average. Its competing phases and elements may have used any of our builds. Put on one zero, their energies agreed within 0.13 meV per atom in nine of ten, but about one magnetic run in fifty ended in another state."}, "notes": ["The values with spin–orbit coupling rest on a further run, with no atom moved. All the others leave it out.", "The hull is built from a list of measured and predicted phases of these elements, in the same method. Most of those were relaxed by a learned potential and then loosely by DFT, which in a few left the potential's cell as it was.", "The cohesive energy is relative to free atoms, and not to free molecules.", "A label such as Cl1 counts that element's sites, in the structure's order.", "The formation energy is relative to rhombohedral Sb, Cl₂ molecules and F₂ molecules.", "In a crystal of molecules, the gap in r²SCAN+rVV10 was typically 35 to 45% narrower than by G₀W₀ in our tests."], "structure": {"cell": {"a": 12.825, "c": 7.008}, "sites": [["Sb", "8c", 0.0465, 0.2235, 0], ["Cl", "8c", 0.0388, 0.1932, 0.6773], ["Cl", "8c", 0.0638, 0.6353, 0.0114], ["Cl", "8c", 0.195, 0.7057, 0.5066], ["F", "8c", 0.0426, 0.2023, 0.2649], ["F", "8c", 0.0791, 0.8785, 0.0158]], "relaxed_in": "r²SCAN+rVV10", "before_relaxation": {"source": "a measured one from the Crystallography Open Database", "space_group": "I4", "cell": {"a": 12.81, "c": 7.282}, "sites": [["Sb", "8c", 0.0473, 0.2214, 0], ["Cl", "8c", 0.0393, 0.1846, 0.6923], ["Cl", "8c", 0.0596, 0.6376, 0.0368], ["Cl", "8c", 0.2021, 0.7026, 0.5356], ["F", "8c", 0.041, 0.2027, 0.2614], ["F", "8c", 0.0802, 0.8766, 0.0319]]}}, "values": {"formation_energy_eV_per_atom": -1.539, "energy_above_hull_meV_per_atom": 5, "cohesive_energy_eV_per_atom": 2.96, "band_gap_eV": 2.29, "gap_is_direct": true, "least_direct_gap_eV": 2.29, "density_g_per_cm3": 3.07, "volume_Å3_per_atom": 24.01, "magnetic_order": "none", "formation_energy_with_spin_orbit_eV_per_atom": -1.533, "band_gap_with_spin_orbit_eV": 2.28, "least_direct_gap_with_spin_orbit_eV": 2.28, "dimensions_of_bonding": 0, "is_polar": true, "nearest_neighbours_Å": {"Sb–F": 1.88, "Sb–Cl": 2.29}, "neighbours": {"Sb": "3 F (1 at 1.88, 1 at 2.08 and 1 at 2.09 Å) and 3 Cl (1 at 2.29 and 2 at 2.30 Å)", "Cl1": "1 Sb at 2.30 Å", "Cl2": "1 Sb at 2.30 Å", "Cl3": "1 Sb at 2.29 Å", "F1": "1 Sb at 1.88 Å", "F2": "2 Sb at 2.08 and 2.09 Å (167° apart)"}, "lowest_mixture_of_other_formulas": [{"formula": "Sb3Cl11F4", "space_group": "P2_1/c", "share_of_atoms": 0.6, "formation_energy_eV_per_atom": -1.339, "structure_is_from": "the Materials Project"}, {"formula": "SbCl2F3", "space_group": "P2_1/c", "share_of_atoms": 0.4, "formation_energy_eV_per_atom": -1.841, "structure_is_from": "the Materials Project"}], "energy_above_that_mixture_meV_per_atom": 1}, "measured": ["Measured at an unlisted temperature: a = 12.810 Å and c = 7.282 Å (Journal of the Chemical Society. Dalton Transactions, Inorganic Chemistry, page 1469, 1977; COD 4031372). The relaxed volume is 3.5% smaller. In the measured cell, the relaxed fractional coordinates put every atom within 0.15 Å of its measured place.", "Measured: volume 24.89 Å³/atom (diffraction)."], "notes_on_the_results": {"notes": ["DFT reaches this structure both by itself and after a learned potential has taken the relaxation's first steps. No distortion of lower symmetry was looked for, except any that an order of spins or orbitals brings, so the crystal may be unstable against one.", "Through its 3 Cl and 3 F, Sb shares corners with 2 Sb (Sb–F–Sb 167°).", "The strongest bonds, judged by their lengths, form separate Sb₄Cl₁₂F₈ groups, and the shortest contact between those is Cl–F at 2.89 Å.", "The crystal lies 5 meV per atom above another structure of this formula, a measured one (COD 1535381) in space group I-4. That structure has a formation energy of −1.544 eV per atom and 23.8 Å³ per atom, and is listed with 24 atoms in its primitive cell. It is made of separate Sb₄Cl₁₂F₈ molecules with the same bonds as the crystal's. On its own mesh of k-points, that structure's gap is 2.4 eV in r²SCAN+rVV10.", "No moments survive from a start with parallel spins.", "The band gap is direct, at Γ."]}, "run_times": {"relaxation_and_ground_state": ["r²SCAN+rVV10 single point, 2 runs (24 atoms, 24 k-points, spin-polarised): 15 to 19 s each on 16 vCPUs (Intel Xeon).", "r²SCAN+rVV10 single point (24 atoms, 3×3×3 k-mesh): 15 s on 4 vCPUs (Intel Xeon).", "r²SCAN+rVV10 relaxation, 3 runs (24 atoms): from 13 s (81 k-points, 2 steps) to 29 s (24 k-points, 8 steps) on 16 vCPUs (Intel Xeon), summing to 65 s.", "r²SCAN+rVV10 single point with band energies (24 atoms, 24 k-points, bands at 26 k-points): 17 s on 16 vCPUs (Intel Xeon).", "r²SCAN+rVV10 single point with band energies (24 atoms, 24 k-points, bands at 3 k-points): 19 s on 4 vCPUs (Intel Xeon).", "r²SCAN+rVV10+SOC single point with band energies (24 atoms, 3×3×3 k-mesh, bands at 8 k-points): 27 s on 16 vCPUs (Intel Xeon).", "Together these used 40 vCPU-minutes."]}}